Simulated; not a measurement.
{"formula": "YSc5In3", "space_group": "P6_3/mcm", "property": "relaxed structure and formation energy", "method": {"name": "r²SCAN", "program": "dft", "known_error": "On alloys and other crystals with few anions or none in our tests, it missed measured formation enthalpies by 0.05 eV per atom and volumes by 1.5% on average. Its competing phases and elements may have used any of our builds. Put on one zero, their energies agreed within 0.13 meV per atom in nine of ten, but about one magnetic run in fifty ended in another state."}, "notes": ["A learned potential took the relaxation's first steps, and DFT finished it. No distortion of lower symmetry was looked for, except any that an order of spins or orbitals brings, so the crystal may be unstable against one.", "The hull is built from a list of measured and predicted phases of these elements, in the same method. Most of those were relaxed by a learned potential and then loosely by DFT, which in a few left the potential's cell as it was.", "In our tests the cohesive energies of 22 transition metals missed by 0.4 eV per atom on average, and a compound carries its elements' errors in proportion.", "The states at the Fermi level are averaged over about 0.1 eV.", "A label such as Sc1 counts that element's sites, in the structure's order.", "The formation energy is relative to hcp Y (ferromagnetic in r²SCAN, unlike the real metal; the moments lower that metal by about 40 meV per Y atom), hcp Sc (ferromagnetic in r²SCAN, unlike the real metal; the moments lower that metal by about 40 meV per Sc atom) and tetragonal In.", "Our list of phases has no other structure of this formula, so none was compared."], "caution": "Some of these results are doubtful; see the notes after them.", "structure": {"cell": {"a": 8.806, "c": 6.422}, "sites": [["Y", "2b", 0, 0, 0], ["Sc", "4d", "1/3", "2/3", 0], ["Sc", "6g", 0.3389, 0, 0.25], ["In", "6g", 0.6662, 0, 0.25]], "relaxed_in": "r²SCAN", "before_relaxation": {"source": "a calculated one from the Alexandria database", "space_group": "P6_3/mcm", "cell": {"a": 8.836, "c": 6.39}, "sites": [["Y", "2b", 0, 0, 0], ["Sc", "4d", "1/3", "2/3", 0], ["Sc", "6g", 0.3375, 0, 0.25], ["In", "6g", 0.6648, 0, 0.25]]}}, "values": {"formation_energy_eV_per_atom": -0.465, "energy_above_hull_meV_per_atom": 19, "cohesive_energy_eV_per_atom": 3.96, "band_gap_eV": 0.0, "states_at_fermi_level_per_eV_per_atom": 0.89, "unenhanced_sommerfeld_coefficient_mJ_per_K2_per_mol_of_atoms": 2.1, "density_g_per_cm3": 5.07, "volume_Å3_per_atom": 23.96, "magnetic_order": "ferromagnetic", "kind_of_order_is_decided_in_this_method": true, "net_moment_μB_per_formula_unit": 2.72, "dimensions_of_bonding": 3, "is_polar": false, "nearest_neighbours_Å": {"Sc–In": 2.88, "Sc–Sc": 3.21, "Y–Y": 3.21}, "neighbours": {"Y": "2 Y at 3.21 Å, 6 In at 3.35 Å and 6 Sc at 3.39 Å", "Sc1": "8 Sc (2 at 3.21 and 6 at 3.32 Å) and 6 In at 3.34 Å", "Sc2": "5 In (1 at 2.88, 2 at 2.96 and 2 at 3.21 Å), 4 Sc at 3.32 Å and 2 Y at 3.39 Å", "In": "9 Sc at 2.88 to 3.34 Å and 2 Y at 3.35 Å"}, "lowest_mixture_of_other_formulas": [{"formula": "Sc2In", "space_group": "P6_3/mmc", "share_of_atoms": 0.667, "formation_energy_eV_per_atom": -0.477, "structure_is_from": "the Materials Project"}, {"formula": "Y3In2", "space_group": "I4/mcm", "share_of_atoms": 0.185, "formation_energy_eV_per_atom": -0.592, "structure_is_by_analogy": true}, {"formula": "Sc3In", "space_group": "P6_3/mmc", "share_of_atoms": 0.148, "formation_energy_eV_per_atom": -0.382, "structure_is_from": "the Materials Project"}], "energy_above_that_mixture_meV_per_atom": 19}, "notes_on_the_results": {"notes": ["The relaxed crystal is itself among the listed phases, one from Alexandria.", "DFT often gives a metal weak moments that the real one lacks, so this one's may not be real."]}, "run_times": {"relaxation_and_ground_state": ["The learned potential PET-MAD, first guess at the structure, which DFT may not use (18 atoms): 15 s on 4 vCPUs (AMD EPYC).", "r²SCAN single point, 8 runs (18 atoms): from 14 s (96 k-points, light settings) to 57 s (96 k-points, spin-polarised, light settings) on 4 vCPUs (AMD EPYC), summing to 5.5 min.", "r²SCAN single point, 3 runs (18 atoms): from 12 s (96 k-points, spin-polarised, light settings) to 30 s (288 k-points, spin-polarised) on 16 vCPUs (AMD EPYC), summing to 56 s.", "r²SCAN relaxation, 2 runs (18 atoms, 4 steps): 19 s (288 k-points) and 20 s (150 k-points, spin-polarised) on 16 vCPUs (AMD EPYC).", "r²SCAN single point, 2 runs (18 atoms, 96 k-points, spin-polarised, light settings): 2.0 to 2.5 min each on 16 vCPUs (AMD EPYC).", "r²SCAN single point with band energies (18 atoms, 288 k-points, bands at 68 k-points, spin-polarised): 44 s on 16 vCPUs (AMD EPYC).", "Together these used 2.2 vCPU-hours."]}}